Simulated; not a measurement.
{"formula": "LaIrO5", "space_group": "P-1", "property": "effective masses", "method": {"name": "HSE06 without spin–orbit coupling or phonons, as the bare bands' conductivity masses, averaged over each edge's carriers at 300 K", "program": "dft"}, "notes": ["The masses are averaged over any magnetic domains, with the moments held in their order, which a real crystal may have lost at 300 K.", "Holes at 300 K, from the DFT code's levels in HSE06, without spin–orbit coupling, which isn't set up here for magnets. The sums are on a k-mesh of 800 points, which is filled where there are carriers. HSE06's levels were found at 610 distinct points, and give a gap of 1.07 eV.", "Spin–orbit coupling on its heavy atoms can change the masses markedly.", "The remaining notes are on the crystal's structure and ground state.", "The ground state's two gaps alone don't show whether spin–orbit coupling has inverted the bands.", "Without a U, r²SCAN can turn an insulating oxide or halide with moments into a metal.", "The magnetic orders were compared without spin–orbit coupling, which is strong on Ir, and can change which is lowest.", "r²SCAN can give a metal moments that are too large, or that the real one lacks, and can choose the wrong order."], "caution": "Some of these results are doubtful; see the notes after them.", "values": {"electron_mass_mₑ": 1.0, "electron_mass_in_the_lightest_direction_mₑ": 0.6, "electron_mass_in_the_heaviest_direction_mₑ": 2.7, "electron_density_of_states_mass_mₑ": 1.1, "effective_density_of_conduction_states_at_300_K_per_cm3": 3e+19, "hole_mass_mₑ": 3.7, "hole_mass_in_the_lightest_direction_mₑ": 1.8, "hole_mass_in_the_heaviest_direction_mₑ": 16, "hole_density_of_states_mass_mₑ": 3.9, "effective_density_of_valence_states_at_300_K_per_cm3": 1.9e+20}, "structure": {"cell": {"a": 5.613, "b": 5.681, "c": 7.522, "alpha": 69.82, "beta": 70.16, "gamma": 71.7}, "sites": [["La", "2i", 0.4409, 0.5569, 0.2486], ["Ir", "1a", 0, 0, 0], ["Ir", "1b", 0, 0, 0.5], ["O", "2i", 0.0112, 0.8665, 0.2821], ["O", "2i", 0.2054, 0.2192, 0.3364], ["O", "2i", 0.2486, 0.1767, 0.9391], ["O", "2i", 0.2614, 0.7059, 0.9624], ["O", "2i", 0.299, 0.7328, 0.5322]], "relaxed_in": "r²SCAN", "starting_structure": "a calculated one from the Alexandria database"}, "ground_state": {"method": "r²SCAN", "program": "dft", "energy_above_hull_meV_per_atom": 147, "magnetic_order": "antiferromagnetic", "kind_of_order_is_decided_in_this_method": false}, "notes_on_the_results": {"notes": ["Electrons at 300 K, from the DFT code's levels in HSE06, without spin–orbit coupling, which isn't set up here for magnets. The sums are on a k-mesh of 4,032 points, which is filled where there are carriers. HSE06's levels were found at 1,027 distinct points, and give a gap of 1.07 eV.", "Over all their valleys, the conductivity mass is 0.60 mₑ at 40° from b, 1.07 at 38° from the normal to the bc plane and 2.74 at 11° from c, with a harmonic mean of 1.01. The density-of-states mass is 1.12 mₑ, and so the complexity factor is 1.2, which is that mass over the conductivity mass's harmonic mean in all three directions, both unrounded, to the power 3/2. Among the calculated states within 0.1 eV of the edge, the next band of its spin lies at least 0.30 eV higher at the same wavevector.", "The magnetic cell is twice as large as the crystal's primitive cell. That folds the bands, so the next band can be the same one, brought from another wavevector.", "Over all their valleys, the conductivity mass is 1.76 mₑ along c, 5.41 at 30° from the normal to the bc plane and 15.9 at 36° from b, with a harmonic mean of 3.67. The density-of-states mass is 3.86 mₑ, and so the complexity factor is 1.1, which is that mass over the conductivity mass's harmonic mean in all three directions, both unrounded, to the power 3/2. Among the calculated states within 0.1 eV of the edge, the next band of its spin lies at least 0.10 eV lower at the same wavevector.", "HSE06 can hold up moments and open a false gap in a compound of a 4d or 5d metal that is really a metal, as many ruthenates and molybdates are.", "Real carriers in bands so narrow often hop as small polarons, which are left out.", "The remaining notes are on the crystal's structure and ground state.", "The crystal's relaxation began in space group C2/c with 14 atoms in the primitive cell, and didn't keep that symmetry.", "The magnetic order is undecided, since the lowest states are too close to rank with confidence.", "Against the structure on which the magnetic orders were first compared, the lowest one's relaxation strains the crystal by up to 2.4% and shifts atoms by up to 0.52 Å."], "on_the_method": {"known_error": "We have no test on magnets or on bands so narrow, and in our tests on 15 crystals without moments and with gaps over 1 eV, HSE06's electron masses were typically 10% from the measured ones, while holes' are less sure."}}, "run_times": {"this_property": ["HSE06 single point with band energies, 213 runs (28 atoms, 48 k-points, spin-polarised): from 14 min to 66 min (both of those: bands at 8 k-points) on 32 vCPUs, summing to 94 h."]}}